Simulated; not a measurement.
{"formula": "BaSr4Ni", "space_group": "C2/c", "property": "plasma frequency and Fermi velocity", "method": {"name": "r²SCAN", "program": "The DFT code and BoltzTraP2 26.3.1", "known_error": "In our tests on 28 metals, its plasma frequencies missed the measured ones by 13% in the median and were mostly too high, most of all in the magnets Fe and FeSn, at 1.7 and 2.6 times the measured."}, "notes": ["BoltzTraP2 interpolated the bands from 2158 irreducible k-points. The sums over the Fermi surface are at 300 K, without spin–orbit coupling. The plasma frequency is Drude's, unscreened. All electrons are taken to have one mean free path λ, which isn't calculated. Correlations that make electrons heavier are left out.", "These are the figures of the magnetic order that is given, and can change much with that order.", "The remaining notes are on the crystal's structure and ground state.", "r²SCAN can give a metal moments that are too large, or that the real one lacks, and can choose the wrong order."], "structure": {"cell": {"a": 19.471, "b": 7.453, "c": 8.307, "beta": 106.62}, "sites": [["Ba", "4e", 0, 0.0851, 0.25], ["Sr", "8f", 0.1066, 0.4113, 0.9493], ["Sr", "8f", 0.2048, 0.072, 0.6624], ["Ni", "4c", 0.25, 0.25, 0]], "relaxed_in": "r²SCAN", "starting_structure": "a calculated one from the Alexandria database"}, "values": {"plasma_frequency_eV": 1.51, "rms_fermi_velocity_1e5_m_per_s": 2.26, "resistivity_times_mean_free_path_1e-16_ohm_m2": 54.7, "lowest_plasma_frequency_eV": 1.28, "highest_plasma_frequency_eV": 1.81, "resistivity_times_mean_free_path_along_best_axis_1e-16_ohm_m2": 39.5, "resistivity_times_mean_free_path_along_worst_axis_1e-16_ohm_m2": 71.2, "spin_polarisation_of_current_percent": -2}, "ground_state": {"method": "r²SCAN", "program": "dft", "energy_above_hull_meV_per_atom": 50, "magnetic_order": "ferromagnetic"}, "notes_on_the_results": {"notes": ["The plasma frequency is 1.81 eV at 22° from [10−1], 1.39 along b and 1.28 at 23° from [101], with a root mean square of 1.51.", "The resistivity times λ is 39.5 × 10⁻¹⁶ Ω m² at 20° from [10−1], 64.8 along b and 71.2 at 25° from [101], with a harmonic mean of 54.7.", "The mean plasma frequency is 1.06 eV for the majority spin and 1.08 eV for the minority spin, which add in squares. In these sums the two spins have 0.35 and 0.47 states per eV and atom, with root-mean-square velocities of 2.43 and 2.14 × 10⁵ m/s. With one relaxation time, the current's spin polarisation is 2%, in favour of the minority spin."]}, "run_times": {"this_property": ["r²SCAN single point with band energies, 11 runs (12 atoms, 200 k-points, spin-polarised): from 1.7 min (bands at 44 k-points) to 3.2 min (bands at 720 k-points) on 16 vCPUs (AMD EPYC), summing to 27 min.", "BoltzTraP2, band interpolation and Boltzmann transport, 5 runs (12 atoms): from 3 s (15 bands, 44 irreducible k-points) to 27 s (17 bands, 2,158 irreducible k-points) on 4 vCPUs (AMD EPYC), summing to 45 s.", "Together these used 7.4 vCPU-hours."]}}